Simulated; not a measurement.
{"formula": "La5Ga2Sb", "space_group": "I4/mcm", "property": "magnetic ground state among collinear orders", "method": {"name": "r²SCAN", "program": "dft", "known_error": "On metals with no moment on V to Ni or in an f shell in our tests, it told rightly whether a magnet has a net moment or is an antiferromagnet in 4 of 7, gave moments to 7 of 18 that have no magnetic order, and made weak magnets' moments several times too large. Its competing phases and elements may have used any of our builds. Put on one zero, their energies agreed within 0.13 meV per atom in nine of ten, but about one magnetic run in fifty ended in another state."}, "notes": ["The moments are spins alone, and a site's is that within a sphere whose radius is about 0.4 of its atom's shortest bond.", "A label such as La1 counts that element's sites, in the structure's order.", "The values with spin–orbit coupling rest on a further run, with no atom moved and the spins started along c. All the others leave it out.", "The polarisation is averaged over about 0.1 eV.", "r²SCAN can give a metal moments that are too large, or that the real one lacks, and can choose the wrong order."], "caution": "Some of these results are doubtful; see the notes after them.", "structure": {"cell": {"a": 8.473, "c": 13.788}, "sites": [["La", "4c", 0, 0, 0], ["La", "16l", 0.1657, 0.6657, 0.1453], ["Ga", "8h", 0.3731, 0.8731, 0], ["Sb", "4a", 0, 0, 0.25]], "relaxed_in": "r²SCAN", "starting_structure": "a calculated one from the Alexandria database"}, "values": {"magnetic_order": "ferromagnetic", "kind_of_order_is_decided_in_this_method": true, "net_moment_μB_per_formula_unit": 0.36, "magnetisation_T": 0.017, "site_moments_μB": {"La1": 0.29}, "spin_polarisation_at_fermi_level_percent": 31, "with_spin_orbit": {"sizes_of_spin_moments_μB": {"La": {"from": 0.01, "to": 0.28}}, "net_spin_moment_μB_per_formula_unit": 0.34}, "without_it_on_the_same_k_points": {"sizes_of_spin_moments_μB": {"La": {"from": 0.01, "to": 0.28}}, "net_spin_moment_μB_per_formula_unit": 0.34}, "list_of_orders": [{"order": "parallel spins", "energy_meV_per_magnetic_atom": 0}, {"order": "spins opposed in all of the La1–La1 pairs at 6.89 Å", "energy_meV_per_magnetic_atom": 48}, {"order": "parallel spins (0.1 μB on La)", "energy_meV_per_magnetic_atom": 61}, {"order": "no moments", "energy_meV_per_magnetic_atom": 62}]}, "ground_state": {"method": "r²SCAN", "program": "dft", "energy_above_hull_meV_per_atom": 9}, "notes_on_the_results": {"notes": ["By their coarse meshes of k-points, the list's energies can be several meV off.", "This is the lowest state found from eight collinear starts. The list's distances and energies, per magnetic atom, are from rougher runs with fewer k-points, on the structure relaxed from parallel spins. With the two compared states relaxed and with the full k-points, the best other state lies 44 meV per magnetic atom higher. The atoms that count as magnetic here are 1/5 of the La."]}}